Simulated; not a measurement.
{"formula": "KAgTe", "space_group": "P6_3/mmc", "property": "lattice thermal conductivity", "of": {"temperature_K": 600}, "method": {"name": "the phonons' Boltzmann equation with three-phonon, four-phonon and isotope scattering, and wave-like tunnelling between branches, on forces from r²SCAN+rVV10", "program": "The DFT code, phono3py 4.13 and FourPhonon 1.3, with our own scripts for the force constants", "known_error": "In our tests near 300 K, some in PBEsol, crystals that were too anharmonic for this method or had imaginary modes came out at 0.3 to 4 times the measured value."}, "notes": ["The crystal is taken as perfectly ordered, and any mixing of its elements on one kind of site, as in a solid solution, would usually lower the conductivity, and greatly if their masses differ widely.", "Wavevectors q are in the reciprocal axes of the conventional cell.", "The values leave out spin–orbit coupling.", "The remaining notes are on the crystal's structure and ground state.", "r²SCAN+rVV10 puts Cu's and Ag's filled d levels too high, so such a compound's gap is typically 0.6 to 1.1 eV too narrow, and can close.", "With spin–orbit coupling a gap in r²SCAN+rVV10 is usually too narrow, so it needn't be nearer the real one than the gap without."], "caution": "Some of these results are doubtful; see the notes after them.", "structure": {"cell": {"a": 4.777, "c": 9.314}, "sites": [["K", "2a", 0, 0, 0], ["Ag", "2c", "1/3", "2/3", 0.25], ["Te", "2d", "1/3", "2/3", 0.75]], "relaxed_in": "r²SCAN+rVV10", "starting_structure": "a calculated one, made by putting other elements into a structure from the Materials Project or the Crystallography Open Database and relaxing it with the learned potential PET-OMat"}, "values": {"conductivity_W_per_m_K": null}, "ground_state": {"method": "r²SCAN+rVV10", "program": "dft", "energy_above_hull_meV_per_atom": 0, "magnetic_order": "none"}, "notes_on_the_results": {"notes": ["The conductivity isn't settled, since in displacements as large as thermal motion's at 600 K the cubic forces are 39.7% of the harmonic ones, and we trust force constants of the lattice at rest only up to 30%. The fitted force constants give no imaginary phonon.", "Its phonons' widths are on average 12.4% of their frequencies, where we trust this perturbation theory only up to 8%. The solution itself came to 0.64 W/(m K), as a mean over directions. That and the figures below may be far off, and count as no values. In our tests, crystals that were too anharmonic mostly came out at 0.4 to 0.9 times their measured conductivities, but CuI at 4 times. The force constants were fitted to the forces in 92 randomly displaced supercells, with Born charges found by perturbation theory with r²SCAN.", "By direction, the solution came to 0.79 W/(m K) in the plane of a and b, and 0.34 along c.", "The heat capacity is 1.34 MJ/(m³ K). In displacements as large as classical thermal motion's, the cubic forces are 40% of the harmonic ones. The strongest bonds set that figure, which says little of a loosely held atom. Over all the modes, most of which carry little heat, the phonons' widths are on average 12.4% of their frequencies. Four-phonon collisions make 28% of the scattering of those that carry the heat.", "Half of the heat is carried by phonons below 32 cm⁻¹, and nine tenths below 78, in a spectrum that reaches 165. Half is carried by free paths of over 11 nm, in modes that hold 0.87% of the heat capacity. Half is carried by phonons that are faster than 1.8 km/s, and half by those that live longer than 5.1 ps. These medians follow whichever modes still carry the heat, so more scattering can raise them. Those figures are of the mean over directions. In the worst one, half of the heat is carried by modes that hold 0.45% of the heat capacity, and the carriers' velocities have a median component that way of 0.99 km/s, and their lifetimes a median of 6.0 ps. In the best, those are 0.53%, 1.6 km/s and 4.8 ps.", "By frequency, in steps of 10 cm⁻¹ from zero, the shares of the heat are 4, 13, 28, 21, 12, 5, 4, 5 and 3%, with 5% above 90. By branch, counted from the lowest at each wavevector, the first 6 carry 15, 23, 31, 4, 5 and 5%, and the other 12 together 17%.", "These are the 8 modes with the largest shares of the heat on this mesh of 2,025 wavevectors, each with its number of equivalent wavevectors, its frequency, speed and lifetime, and their joint share: branch 3 at q = (1/15, 0, 0), ×6, 21 cm⁻¹, 3.9 km/s, 27 ps, 9.9%; branch 3 at q = (1/15, 0, 1/9), ×12, 23 cm⁻¹, 3.7 km/s, 8.8 ps, 4.5%; branch 2 at q = (1/15, 0, 0), ×6, 11 cm⁻¹, 2.0 km/s, 33 ps, 3.1%; branch 3 at q = (0, 0, 1/9), ×2, 9 cm⁻¹, 2.2 km/s, 95 ps, 2.6%; branch 3 at q = (1/15, 1/15, 1/9), ×12, 37 cm⁻¹, 3.5 km/s, 6.0 ps, 2.2%; branch 2 at q = (1/15, 0, 1/9), ×12, 13 cm⁻¹, 1.9 km/s, 16 ps, 2.2%; branch 1 at q = (1/15, 0, 1/9), ×12, 11 cm⁻¹, 1.6 km/s, 20 ps, 2.0%; branch 3 at q = (1/15, 1/15, 0), ×6, 36 cm⁻¹, 3.6 km/s, 8.9 ps, 1.9%. The modes nearest Γ also stand for the longer waves that the mesh misses, so their shares, and those of the lowest frequencies, depend on the mesh. The four-phonon rates are sampled at random, so the lifetime and share of a mode that is scattered mostly that way can be far off.", "It would be 43% higher without four-phonon scattering, the same with one isotope of each element, and 1% lower by relaxation times, which treat every collision as resisting the flow. Tunnelling between modes gives 14% of it, or 0.09 W/(m K), which is left out of the shares of the heat above. Our own correction for the longest sound waves, which phono3py's mesh samples poorly, gives 10% of the conductivity. In grains of 100 nm, whose walls scatter every phonon, it is 0.53 W/(m K), or 83% as much. That includes 0.09 W/(m K) of tunnelling, which was calculated again with the walls' scattering added to the modes' widths. Of the heat in those grains, tunnelling aside, half is carried below 36 cm⁻¹ and nine tenths below 81, and the lowest three branches carry 63%. With tunnelling, the conductivity within such a grain is 0.66 W/(m K) along a, 0.66 along b and 0.27 along c. Tunnelling isn't calculated again for the mean values without four-phonon scattering and with one isotope of each element, but is held at 0.09 W/(m K).", "By the fitted force constants, the lowest optical mode at Γ is 41 cm⁻¹, moving the atoms mostly perpendicular to c, with 50% of its kinetic energy on Ag and 50% on Te; and the lowest mode of the waves that double the cell, at M, is 27 cm⁻¹, moving the atoms mostly along c, with 53% of its kinetic energy on Te, 34% on Ag and 13% on K. Under 40 cm⁻¹ the fit can be off by tens of cm⁻¹, and can hide a weak instability. A mode can be low because its atoms are heavy, so these shares needn't show which atom is held most loosely.", "At 600 K its phonons are strongly damped. Heat then also shifts their frequencies, which is left out, and can change the value by a third or more.", "A separate calculation of its harmonic spectrum, by frozen waves, found no imaginary mode at its own wavevectors."]}, "run_times": {"this_property": ["Drawing of randomly displaced supercells: 3 s on 4 vCPUs (AMD EPYC).", "r²SCAN+rVV10 single point, 52 runs: from 7 s (30 atoms, 8 k-points) to 38 s (30 atoms, 30 k-points) on 16 vCPUs, summing to 13 min.", "r²SCAN+rVV10 single point, 44 runs: from 18 s (18 atoms, 2×2×2 k-mesh) to 54 s (24 atoms, 2×2×2 k-mesh) on 4 vCPUs (Intel Xeon), summing to 23 min.", "r²SCAN DFPT permittivity and Born charges with their ground state (6 atoms, 196 k-points, further k-points of its own for the field's response): 32 s on 16 vCPUs (Intel Xeon).", "phono3py and FourPhonon, phonon Boltzmann transport with three-phonon scattering and randomly sampled four-phonon processes, after a fit of force constants to given forces (6 atoms, 2,025 three-phonon q-points): 2.3 min on 16 vCPUs (AMD EPYC).", "Together these used 5.8 vCPU-hours."]}}